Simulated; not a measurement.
{"formula": "Sr5Ti2N6", "space_group": "C2/c", "property": "point defect", "of": {"defect": "S on N's site", "site": ["N", "8f", 0.2121, 0.1044, 0.4266]}, "method": {"name": "r²SCAN supercell at one k-point, searched from several starting structures in PBEsol, relaxed in VASP, given its energies by single points in our DFT code, corrected for its size, and set against HSE06's band edges", "program": "VASP 6.6.1 for the supercells' structures, with our DFT code for their energies, our DFT code for the band edges and the permittivity, and pydefect 0.10.1 for the correction", "known_error": "Twenty donors' levels were 0.15 eV from measured ones on average, but the seven deeper than 0.1 eV were 0.4 off and the worst 1.4; formation energies were 0.5 eV off for Schottky and Frenkel pairs, nearly all in halides, and a like calculation of neutral oxygen vacancies was 0.8 eV off. All those tests but the oxygen vacancies' had VASP's energies for the supercells, and not our DFT code's. The cells weren't relaxed again in our DFT code, which would usually change the energies only slightly. A capture's relaxation and emission peak are more sensitive to that."}, "notes": ["The remaining notes are on the crystal's structure and ground state.", "The gap in r²SCAN is typically 20 to 30% too narrow, by our tests."], "caution": "Some of these results are doubtful; see the notes after them.", "structure": {"cell": {"a": 10.581, "b": 6.826, "c": 13.593, "beta": 101.83}, "sites": [["Sr", "4e", 0, 0.1426, 0.25], ["Sr", "8f", 0.0402, 0.2371, 0.0012], ["Sr", "8f", 0.1559, 0.3812, 0.7213], ["Ti", "8f", 0.224, 0.3905, 0.4285], ["N", "8f", 0.0555, 0.4847, 0.3761], ["N", "8f", 0.1479, 0.0261, 0.6444], ["N", "8f", 0.2121, 0.1044, 0.4266]], "relaxed_in": "r²SCAN", "starting_structure": "a calculated one from the Materials Project"}, "values": {"host_band_gap_eV": 2.59, "stable_charges": [1, 0], "further_charges_may_be_stable": true, "transition_levels": [{"charges": "+1/0", "above_valence_band_eV": 1.73, "below_conduction_band_eV": 0.86, "kind": "electron localised at the defect"}], "formation_energy_with_fermi_level_at_valence_band_top_eV": {"+1": 0.07, "0": 1.79, "-1": 4.58}, "formation_energy_with_fermi_level_in_mid_gap_eV": 1.36, "growth_for_these_energies": {"favours_the_defect": "most", "chemical_potentials_from_elements_at_0_K_eV": {"S": -4.7, "N": -1.58}, "in_equilibrium_with": ["the phases into which the crystal would decompose, in its place", "solid Sr₄TiN₄ from the Materials Project", "solid SrTiN₂ from the Materials Project", "solid Sr₂N from the Materials Project", "solid SrS from the Materials Project"]}, "unpaired_electrons": {"+1": 0, "0": 1}, "capture_of_a_carrier": {"charge_before": 0, "captures": "hole", "zero_phonon_line_eV": 1.73, "relaxation_energy_eV": 0.49, "mean_phonon_energy_meV": 65, "huang_rhys_factor": 7.4, "classical_barrier_to_nonradiative_capture_eV": 0.79, "emission_peak_if_radiative_eV": 1.24, "emission_width_at_300_K_eV": 0.45}}, "ground_state": {"method": "r²SCAN", "program": "our DFT code", "energy_above_hull_meV_per_atom": 35, "magnetic_order": "none"}, "notes_on_the_results": {"notes": ["Charges from +1 to −1 were calculated, in a supercell of 78 atoms whose images lie 10.6 Å apart. There, at one mean-value k-point, away from Γ, VASP relaxed 13 defect structures with PBEsol, and then, with r²SCAN, the best at each charge that the defect held. A relaxation stops, often at its first step in the second functional, once it is predicted to gain under 4 meV more in the first or 8 meV in the second, and that gain is counted. One that runs out of steps may have up to 50 meV left. The size correction (after Kumagai and Oba) uses a static permittivity of 15.0 to 19.2 by axis. Of three sites it is on the one that is lowest at a charge of +1, by 0.14 and 0.25 eV in PBEsol. Its other charges were started only there, and on another site its levels may differ.", "Aligned by the mean electrostatic potential, HSE06's valence-band top lies 0.44 eV below r²SCAN's, and its conduction-band bottom 0.11 eV above r²SCAN's, whose gap is 2.04 eV with the supercell's settings. Unless it is said below, a deep level stays put while those edges move, so its depth changes by that edge's shift.", "The formation energies and levels are from single points in our DFT code with r²SCAN, at the same k-point, on the structures that VASP relaxed: the perfect cell's and the defect's at charges of +1, 0 and −1, and also as the trapped electron distorts it. The elements' energies are our DFT code's too, as the chemical potentials are. The structures, the spins, the orbitals that decide which states count and the relaxation that follows a capture are VASP's. So are r²SCAN's own gap and band edges above.", "At the level (+1/0) the electron is localised on and around one Ti (one with 3 N and 1 S neighbours). Its energy is taken from the orbital that it fills, in the distorted cell with that orbital empty, since r²SCAN would spread it out, and moves with the conduction-band bottom from r²SCAN to HSE06. It isn't known whether the defect can turn negative, since no starting structure put a second electron into the first one's distortion.", "At a charge of +1, it has 2 Ti at 2.39 to 2.54 Å and 3 Sr at 2.93 to 3.11 Å, where N had 2 Ti at 1.95 Å and 3 Sr at 2.67 to 3.24 Å, and lies 0.6 Å off the site. At a charge of 0 the defect has the localised electron. 44% of its orbital is on one Ti, with 38% on another Ti nearby. The first Ti's 3 bonds to N, of 1.85 to 1.92 Å, lengthen by between 0.03 and 0.06 Å, and its bond to S, of 2.54 Å, shortens by 0.03 Å.", "At a charge of −1 it or the atoms near it can rearrange, but the best such structure that was found misses being stable by 0.20 eV where it comes nearest: it has 1 Ti at 2.41 Å and 5 Sr at 2.86 to 3.12 Å, where N had 2 Ti at 1.95 Å and 2 Sr at 2.67 to 2.94 Å (of which 1 Ti is now 3.56 Å away), and lies 1.1 Å off the site.", "These energies put the crystal 20 meV per atom above its competing phases of other formulas, which is within the functional's error, so it is taken as level with them, which narrows the chemical potentials' range or fixes them.", "At a charge of 0 the defect can capture a hole from the valence-band top, which frees 1.73 eV. The atoms then move, by 2.2 amu^½ Å in mass-weighted distance, and give 0.49 eV to phonons, so the emission peaks at 1.24 eV. Of that relaxation, 0.21 eV is the correction for the cell's size, mostly for the ions' polarisation beyond it. The motion and its forces are only those within the cell. By the forces that set off that motion, the phonons' mean energy is 65 meV, and so the Huang–Rhys factor is 7.4. That makes the band 0.42 eV wide at half its height in the cold, and 0.45 eV at 300 K. The two states' parabolas cross 0.79 eV up, which is the classical barrier to capture without light. Any error in HSE06's gap passes into these energies. Stiff modes rule the phonons' mean energy, so the Huang–Rhys factor is a lower bound. In our tests in GaN, this method's emission peaks were 0.15 to 0.9 eV too low.", "N₂ is taken as no richer than at 1000 K and 1 bar, and all else is at 0 K. The supercell's shape and volume were held, and the strain around this S reaches its images, so the formation energies may be too high or too low.", "Only the nearest neighbours are listed, so longer bonds may be left out. HSE06 often makes so wide a gap too narrow, by a few tenths of an eV or, in the widest, by over 2 eV, so levels may lie further from one edge or both than is given, and one just inside the true gap may be missed. The edges' error also passes into the formation energies of charged states, and of those with a shallow or localised carrier.", "The remaining notes are on the crystal's structure and ground state.", "The crystal lies 35 meV per atom above another structure of this formula, one built by analogy with a form of Ba₅Ti₂N₆, in space group P-1."]}, "run_times": {"this_property": ["Our DFT code, r²SCAN single point (26 atoms, 24 k-points): 22 s on 4 vCPUs (Intel Xeon).", "Our DFT code, HSE06 single point with band energies (26 atoms, 30 k-points, bands at 1 k-point): 3.3 min on 32 vCPUs (Intel Xeon).", "Our DFT code, r²SCAN single point with band energies (26 atoms, 42 k-points, bands at 4 k-points): 16 s on 16 vCPUs (Intel Xeon).", "Our DFT code, r²SCAN DFPT Γ-point phonons, permittivity and Born charges with their ground state (26 atoms, 32 k-points, further k-points of its own for the field's response): 3.8 min on 16 vCPUs (Intel Xeon).", "pydefect, finite-size charge corrections, 18 runs: 2 to 4 s each on 4 vCPUs, summing to 44 s.", "Our DFT code, r²SCAN single point, 5 runs (78 atoms, 1 k-point): from 32 s to 4.7 min (spin-polarised) on 4 vCPUs (Intel Xeon), summing to 8.9 min.", "Our DFT code, r²SCAN single point with band energies (26 atoms, 42 k-points, bands at 13 k-points): 56 s on 4 vCPUs (Intel Xeon).", "Its runs, timed or not, include those on the perfect crystal, and any on an element, but not those behind its hull of competing phases."]}}